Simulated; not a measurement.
{"formula": "ScTi4Pt5", "space_group": "P4/mmm", "property": "magnetic ground state among collinear orders", "method": {"name": "r²SCAN", "program": "dft", "known_error": "On metals with no moment on V to Ni or in an f shell in our tests, it told rightly whether a magnet has a net moment or is an antiferromagnet in 4 of 7, gave moments to 7 of 18 that have no magnetic order, and made weak magnets' moments several times too large. Its competing phases and elements may have used any of our builds. Put on one zero, their energies agreed within 0.13 meV per atom in nine of ten, but about one magnetic run in fifty ended in another state."}, "notes": ["The moments are spins alone, and a site's is that within a sphere whose radius is about 0.4 of its atom's shortest bond.", "A label such as Ti1 counts that element's sites, in the structure's order.", "The values with spin–orbit coupling rest on a further run, with no atom moved and the spins started along c. All the others leave it out.", "r²SCAN can give a metal moments that are too large, or that the real one lacks, and can choose the wrong order."], "caution": "Some of these results are doubtful; see the notes after them.", "values": {"magnetic_order": "antiferromagnetic", "kind_of_order_is_decided_in_this_method": false, "net_moment_μB_per_formula_unit": 0.0, "site_moments_μB": {"Ti1": [0.59, -0.59], "Ti2": [0.61, -0.61]}, "with_spin_orbit": {"sizes_of_spin_moments_μB": {"Ti": 0.61}}, "without_it_on_the_same_k_points": {"sizes_of_spin_moments_μB": {"Ti": 0.61}}, "list_of_orders": [{"order": "the ground state's order (spins opposed in all of the Ti2–Ti2 pairs at 3.83 Å, all of the Ti1–Ti2 pairs at 3.84 Å and all of the Ti1–Ti1 pairs at 7.81 Å)", "energy_meV_per_magnetic_atom": -11.0}, {"order": "spins opposed in all of the Ti2–Ti2 pairs at 3.83 Å, all of the Ti1–Ti2 pairs at 3.84 Å and none of the Ti1–Ti1 pairs at 7.81 Å", "energy_meV_per_magnetic_atom": -10.5}, {"order": "spins opposed in none of the Ti2–Ti2 pairs at 3.83 Å, all of the Ti1–Ti2 pairs at 3.84 Å and none of the Ti1–Ti1 pairs at 7.81 Å", "energy_meV_per_magnetic_atom": -7.8}, {"order": "parallel spins", "energy_meV_per_magnetic_atom": 0}]}, "structure": {"cell": {"a": 2.854, "c": 19.312}, "sites": [["Sc", "1a", 0, 0, 0], ["Ti", "2g", 0, 0, 0.2021], ["Ti", "2g", 0, 0, 0.4008], ["Pt", "1d", 0.5, 0.5, 0.5], ["Pt", "2h", 0.5, 0.5, 0.1048], ["Pt", "2h", 0.5, 0.5, 0.3012]], "relaxed_in": "r²SCAN", "starting_structure": "a calculated one from the Alexandria database"}, "ground_state": {"method": "r²SCAN", "program": "dft", "energy_above_hull_meV_per_atom": 64}, "notes_on_the_results": {"notes": ["By their coarse meshes of k-points, the list's energies can be several meV off.", "The magnetic order is undecided, since the lowest states are too close to rank with confidence. One of them has a net moment of 1.4 μB per formula unit, and the values are for another. Spins are parallel out to 2.85 Å, and opposed in all of the Ti2–Ti2 pairs at 3.83 Å and in all of the Ti1–Ti2 pairs at 3.84 Å. The spins form alternating (001) layers, 3.8 to 7.8 Å apart.", "This is the lowest state found from 27 collinear starts. The list's distances and energies, per Ti, are from rougher runs with fewer k-points, on the structure relaxed from parallel spins. With the full k-points, and relaxed only where that promised a gain, this state lies 9.6 meV per Ti below parallel spins. Relaxing this order promised next to no gain, so its structure is the one to which the parallel start relaxed. The list leaves out further states, from −7.5 up."]}}